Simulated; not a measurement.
{"formula": "Y2Te2S", "space_group": "Ibam", "property": "dielectric response", "method": {"name": "r²SCAN perturbation theory for the field, and r²SCAN+rVV10 finite displacements for the vibrations, at 0 K", "program": "dft", "known_error": "In our tests against measurements, in r²SCAN, electronic permittivities of main-group and closed-shell compounds were typically 4% too high (65 crystals), and static ones under 20 were 4% off (85, mostly measured at room temperature)."}, "notes": ["The indices and the reflectance, at normal incidence, hold well below the gap and above the vibrations, and the polarisability is by Clausius and Mossotti's relation. A single permittivity is a mean over directions, and the single index and the reflectance follow from the mean electronic permittivity. The principal indices are listed lowest first, and the birefringence is their spread.", "Tensors have x along a and y in the plane of a and b, and a Born tensor is that of the atom at its site's listed position, with a row for each direction of the field.", "The listed frequencies are harmonic, at Γ and transverse, with each degenerate set given once. Stability away from Γ wasn't calculated.", "The values leave out spin–orbit coupling."], "caution": "Some of these results are doubtful; see the notes after them.", "values": {"static_permittivity": 19.8, "electronic_permittivity": 8.41, "ionic_permittivity": 11.4, "refractive_index": 2.9, "principal_refractive_indices": [2.81, 2.931, 2.955], "birefringence": 0.145, "reflectance_below_the_gap": 0.237, "electronic_polarisability_Å3_per_formula_unit": 24.8, "static_permittivity_tensor": [[13.8, 0, 0], [0, 16.9, 0], [0, 0, 28.7]], "electronic_permittivity_tensor": [[7.9, 0, 0], [0, 8.73, 0], [0, 0, 8.59]], "born_charges_e": [{"site": "Y", "mean": 3.91, "tensor": [[3.77, 0.39, 0], [0.04, 4.39, 0], [0, 0, 3.56]]}, {"site": "Te", "mean": -2.53, "tensor": [[-1.94, 0.08, 0], [0.32, -3.38, 0], [0, 0, -2.28]]}, {"site": "S", "mean": -2.75, "tensor": [[-3.67, 0, 0], [0, -2.02, 0], [0, 0, -2.56]]}], "infrared_active_frequencies_cm-1": [59, 96, 110, 114, 134, 165, 165, 212, 241, 305], "permittivity_that_each_adds": [5.95, 0.05, 0.11, 0.04, 0.96, 0.21, 2.04, 0.59, 0.74, 0.71], "other_optical_frequencies_cm-1": [42, 61, 82, 82, 95, 100, 106, 108, 120, 136, 149, 156, 170, 170, 187, 261, 349], "highest_polar_longitudinal_frequency_cm-1": 347}, "structure": {"cell": {"a": 7.928, "b": 11.557, "c": 6.384}, "sites": [["Y", "8j", 0.2335, 0.1002, 0], ["Te", "8j", 0.1274, 0.3524, 0], ["S", "4a", 0, 0, 0.25]], "relaxed_in": "r²SCAN+rVV10", "starting_structure": "a calculated one from the Alexandria database"}, "ground_state": {"method": "r²SCAN+rVV10", "program": "dft", "energy_above_hull_meV_per_atom": 60, "magnetic_order": "none"}, "notes_on_the_results": {"notes": ["The least direct gap is only 0.98 eV in r²SCAN+rVV10, whose gaps are usually too narrow, so the electronic permittivity and the figures that grow with it may be too large. In our tests r²SCAN's ε∞ was 7% above measurement in GaAs, but 29% in Cu₂O, whose band edge has d states.", "Of the 11.4 that the ions add to the mean permittivity, 5.95 comes from the vibration at 59 cm⁻¹ (kinetic energy 47% Y and 45% Te), 2.04 from that at 165 cm⁻¹ (59% Y and 40% Te) and 0.96 from that at 134 cm⁻¹ (54% Te and 44% Y). The polar vibrations' mean frequency, weighted by what each adds and taken over inverse squares, is 77 cm⁻¹.", "The lowest optical vibration's kinetic energy is 67% Y and 32% S, and the highest one's 95% S.", "With so narrow a gap the electronic permittivity can be far off.", "The structure's symmetry forbids piezoelectricity.", "The remaining notes are on the crystal's structure and ground state.", "In r²SCAN+rVV10, a gap as narrow as this crystal's is often half the real one, or less."]}, "run_times": {"this_property": ["r²SCAN+rVV10 finite-difference Γ-point phonons with their ground state (10 atoms, 72 k-points): 59 s on 16 vCPUs (Intel Xeon).", "r²SCAN DFPT permittivity and Born charges with their ground state (10 atoms, 72 k-points, further k-points of its own for the field's response): 33 s on 16 vCPUs (AMD EPYC).", "Together these used 25 vCPU-minutes."]}}